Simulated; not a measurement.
{"formula": "Ho2ZnS4", "space_group": "Pnma", "property": "band gap", "method": {"name": "HSE06, without phonons or spin–orbit coupling", "program": "our DFT code", "known_error": "In our tests on six semiconductors with 4f electrons in the core, HSE06's gap was narrower than the measured one, mostly an edge of absorption, by 0.35 eV on average and by up to 0.6."}, "notes": ["Real 4f levels can lie within the gap, and absorb light below it.", "The remaining notes are on the crystal's structure and ground state.", "Ho is calculated as trivalent, with its 4f electrons held in the core, so their moment and levels are left out. Its PAW file is pslibrary's, regenerated with an added f projector that was set by agreement with VASP."], "caution": "The crystal's structure or ground state is in some doubt; see the notes after the results.", "structure": {"cell": {"a": 13.429, "b": 7.833, "c": 6.285}, "sites": [["Ho", "4a", 0, 0, 0], ["Ho", "4c", 0.2339, 0.25, 0.4948], ["Zn", "4c", 0.4082, 0.25, 0.9113], ["S", "4c", 0.0696, 0.25, 0.7427], ["S", "4c", 0.4098, 0.25, 0.2741], ["S", "8d", 0.1681, 0.5143, 0.2448]], "relaxed_in": "r²SCAN", "starting_structure": "a calculated one from the Materials Project"}, "values": {"band_gap_eV": 3.33, "gap_type": "direct", "valence_top_at": "Γ", "conduction_bottom_at": "Γ", "least_direct_gap_eV": 3.33}, "ground_state": {"method": "r²SCAN", "program": "our DFT code", "energy_above_hull_meV_per_atom": 16, "band_gap_eV": 2.74, "magnetic_order_without_4f_moments": "none"}, "notes_on_the_results": {"notes": ["The remaining notes are on the crystal's structure and ground state.", "Learned potentials relaxed some other structures of this formula and put them higher, and DFT didn't calculate them, so one may still be lower."]}, "run_times": {"this_property": ["Our DFT code, HSE06 single point with band energies (28 atoms, 18 k-points, bands at 6 k-points): 6.6 min on 32 vCPUs (AMD EPYC)."]}}